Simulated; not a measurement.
{"title": "A matched pair for the selective deposition of Mo: Mo(CO)₆, with SiMe₃(NMe₂) as the inhibitor, on Mo(110) and on SiO₂", "precursor": "Mo(CO)₆ [hexacarbonylmolybdenum]", "inhibitor": "SiMe₃(NMe₂) [(dimethylamino)trimethylsilane]", "co-reactant": "H₂ [hydrogen]", "series": ["Selective deposition: each precursor, after SiMe₃(NMe₂) [(dimethylamino)trimethylsilane], on two surfaces. The first is bare Mo(110), and the second is amorphous SiO₂ with 4.1 OH per nm²", "Selective deposition: Mo(CO)₆ [hexacarbonylmolybdenum], after each inhibitor, on two surfaces. The first is bare Mo(110), and the second is amorphous SiO₂ with 4.1 OH per nm²"], "method": "Plane-wave PAW DFT, on periodic slabs. Learned potentials quenched any glass and proposed the poses and paths, and r²SCAN+rVV10 refined the lowest, so it gives the structures, bond lengths and charges. The other functionals' energies are single points on those structures, with hybrids only where the slab has a gap. A lower pose or path may exist, and only a few sorts of first reaction were searched. On a layer those were up to three sorts at what is left of the surface, and one attack on the inhibitor.", "known_errors": "Such calculations failed our test of whether they predict a measured selectivity. A kinetic rule, which we fixed beforehand, turned their energies into a call of growth on one surface, on the other, or with no selectivity. It was right for 22 of 50 published cases (44%), where always saying “no selectivity” is right for 25. Of the 25 selective cases it got 6 and had 3 backwards, and it called 9 of the other 25 selective. Where all the functionals agreed it was right for 19 of 38. On 24 further cases it got 11, as does that same guess. This tests the slabs, the energies and that rule together, and says nothing of any one energy's accuracy. The simpler comparisons of rates that are given here weren't tested themselves, and neither they nor the methods' agreement should be read as a forecast of whether or where a film grows. Each surface is one small, ideal patch, which is taken to stay as it is. A rate is that of the most reactive site that was found, however scarce, so a face with few such sites can seem as reactive as one with many. Steps, grain boundaries, dirt, later reactions, the precursor's decomposition in the gas and the growth of nuclei are left out, so a ratio of first steps' rates isn't a film's selectivity. This method's transition states missed our check against measurements: r²SCAN+rVV10 put 18 of 19, mostly of small molecules on silicon and metals, lower against the gas than experiments do, and was off by 0.38 eV on average (76% of their mean size, or 3.7 decades in a rate at 250 °C), and rev-vdW-DF2 by 0.30 eV (59%). A second check judged r²SCAN+rVV10's mean errors by pass marks that we fixed beforehand. Its measurements are mostly of small molecules, and its desorptions mostly of weakly bound ones, near 200 K. The 55 free-energy barriers to desorption from metals were 22% off, mostly too high, which passes, but is no better than guessing one value for all (rev-vdW-DF2 was 30% off, mostly too low, and misses). Without Au and Ag r²SCAN+rVV10's error is 32%, which would miss. The 31 on bare oxides and graphite were 18% off, which passes (rev-vdW-DF2 was 29% off, and misses). The 20 prefactors of desorption were 1.5 decades off, mostly too high, which only just passes, but is no better than guessing one value for all. The 16 free-energy barriers to a first reaction on metals were 26% off, mostly too low, which misses (rev-vdW-DF2 was 26% off, mostly too low, and misses). The 14 free-energy barriers to a layer's decomposition on metals were 51% off, mostly too high, which misses, and is no better than guessing one value for all (rev-vdW-DF2 was 50% off, and misses). The worst was four times too high, in a perfect layer that left its fragments no free site, and 3 more layers gave no value. The 10 chances that a precursor reacts at a collision were 4.2 decades off, too high in 8, which misses, and is no better than guessing one value for all (rev-vdW-DF2 was 4.0 decades off, too high in 8, and misses). About half of those references are our estimates from the dose that saturates a face, whereas the calculation is for its best site. The 12 chances that H₂ or CH₄ reacts at a collision with a metal were 1.6 decades off, too high in 12, which passes (rev-vdW-DF2 was 1.0 decades off, too high in 10, and passes). The 43 full layers' densities were 27% off, which misses. On metals the outcome was right for 42 of 43 molecules that react on heating, and 18 of 27 that leave whole, which misses. Another 5 of its slowest cases hadn't ended. No rate was checked for a precursor of Mo, Ru or Hf, on a native oxide, or for any precursor on a layer. The SiO₂ slab isn't in its lowest form. The values here count from the slab as it was prepared, unless they say otherwise.", "definitions": "Energies are electronic ones, in eV, with no zero-point term. A binding energy, a top and a reaction energy count from the surface and the molecule apart, and are negative where they lie lower. A reaction's top is its highest saddle, or what stands in for one, and its products may lie higher still. Its barrier is that top above the whole molecule's bound state, as it's given. No barrier was searched between that state and the gas or a path's start, so the desorption barrier is taken as the binding's size. A reaction's values are those of the site where its path was followed, and its product may lie lower at another. A table of the fastest reaction's rates takes each method's own fastest at each temperature. But on a layer each reaction's way in from the gas was followed too, and gives the top where it's the harder step. A layer's loss counts from the intact layer, with any co-reactant apart. It's that of one of the better-held molecules, so a weaker one may go sooner, and the last ones later. A method that has no value for it is given r²SCAN+rVV10's in the fates. Those and the uptakes are a freshly dosed layer's, before any co-reactant. A star marks what is bound to the surface, and ·H a molecule or ligand that has taken up a hydrogen.", "rates": {"about": "Rates are by transition-state theory, from each named method's energies on r²SCAN+rVV10's structures, with a value for each temperature. The spread is the range of the methods' logarithms. rev-vdW-DF2 and optB88-vdW are close kin, so their agreement shows little. Gases are ideal, with their translation, rigid rotation, symmetry number and spin. Calculated vibrations are r²SCAN+rVV10's harmonic ones, of the whole molecule and of the surface's light atoms that it engages. A small imaginary one counts as real, and any under 50 cm⁻¹ is raised to that. Estimated vibrations come from a rule of ours, which turns a gas's rigid motions into soft vibrations and is fitted to calculated ones, so their prefactors are only typical ones. On 919 calculated states, most of them outside that fit, it misses the free energy's thermal part by 12% on average (about 13-fold in a rate at 280 °C), and by far more with bulky ligands, so it's shifted to match a like calculated state where there is one. For a bulky precursor that is bonded or reacting on an insulator's layer, that shift instead comes from fits of ours to how tightly its structure is held, made on about 4,000 calculated states. With each face left out in turn, they miss those states' thermal part by 5% on average (about threefold in a rate at 250 °C). They're less sure in the most crowded states, and at a top that is no saddle. On a conductor's layer the same fits are used, and are less sure, since they were made on insulators. They're corrected there by half of their mean miss on the clean face, for that precursor or else for others. Every site is taken to cover 0.2 nm², to match the calculated one, to ignore its neighbours and to trap each molecule that strikes it while it's empty. Desorption follows from that by detailed balance. “At once” marks a constant over kT/h, about 10¹³ s⁻¹, where this theory fails and no spread is given. A reaction's rate is how fast an unreacted site is converted for good, if that were its only reaction. A product can fall back until its by-product leaves, or until a further step uses it up, which is assumed to take a second. Only the time that a site spends unreacted is counted, unless a reaction's note says otherwise, so a rate can exceed that step's. A layer's group that leaves as a molecule counts as lost only once it's in the gas. An H atom that splits off an arriving molecule on a metal is assumed not to return. The rate includes the wait for a molecule, so it can't exceed the collisions, and methods that all reach that limit may still differ on the barrier. Tunnelling, other conformers and a weakly bound molecule's free gliding are left out, so the spread isn't the whole error. These are single steps on an ideal face, and not rates of growth.", "celsius": [150, 250, 350], "pressures_Pa": {"precursor": 10, "inhibitor": 100, "co-reactant": 100}}, "surfaces": {"Mo(110)": {"is": "bare Mo(110)", "work_function_eV": {"r²SCAN+rVV10": 4.74}}, "SiO₂": {"is": "amorphous SiO₂ with 4.1 OH per nm²", "note": "This is one patch of 1.5 nm² of one glass, whose sites differ from each other and from other patches'. It has strained small rings, and hollows about 5 Å deep.", "slab's_band_edges_from_the_vacuum_eV": {"r²SCAN+rVV10": {"highest_filled": -8.15, "lowest_empty": -1.93}, "HSE06-D3(BJ)": {"highest_filled": -9.09, "lowest_empty": -1.75}}}}, "precursor_on_the_clean_surfaces": {"Mo(110)": {"cell": "1.12 nm², 64 atoms before the gas, 3×3 k-points and 540 eV", "doubts": ["Some of these results are doubtful; see the notes after them."], "whole_molecule": {"held_by": "9 bonds between its C and the face's Mo, 4 bonds between its Mo and the face's Mo and 5 bonds between its O and the face's Mo", "shortest_distances_Å": {"its C to the face's Mo": 2.02, "its Mo to the face's Mo": 2.69, "its O to the face's Mo": 2.12}, "its_most_stretched_bond": "Mo–C, by 22%", "bader_charge_of_the_bound_molecule_e": -3.18, "binding_energy_eV": {"r²SCAN+rVV10": -5.35, "rev-vdW-DF2": -4.77, "optB88-vdW": -4.51, "spread": "0.84 eV (16%)"}, "vibrations": "calculated", "desorption": {"log10_prefactor_per_second_at_250_C": 20.0, "log10_rate_constant_per_second": {"r²SCAN+rVV10": [-44.3, -32.0, -23.7], "rev-vdW-DF2": [-37.4, -26.4, -19.0], "optB88-vdW": [-34.3, -23.9, -16.9], "spread": [10.0, 8.1, 6.8]}}}, "fastest_reaction_by_r²SCAN+rVV10_at_250_C": {"equation": "Mo(CO)₆ → Mo(CO)₅* + CO*", "doubts": ["Some of these results are doubtful; see the notes after them."], "sort": "scission of its Mo–CO bond", "lengths_at_its_top_Å": {"Mo–C, parting": 2.7}, "bader_charge_of_the_gas's_atoms_at_its_end_e": -3.06, "reaction_energy_eV": {"r²SCAN+rVV10": -5.92, "rev-vdW-DF2": -5.3, "optB88-vdW": -5.03, "spread": "0.89 eV (15%)"}, "vibrations": "calculated", "log10_prefactor_per_second_at_250_C": 12.5, "notes_on_the_results": {"doubts": ["One of its bonds parts where no saddle was located, so its saddle is that of another stage.", "Its reaction energy is that of a lower form of the product, to which no way was calculated."]}}, "notes_on_the_results": {"doubts": ["The bound molecule has a bond far longer than in the gas (Mo–C, by 22%), so it's only loosely called whole."]}}, "SiO₂": {"cell": "1.45 nm², 101 atoms before the gas, 1×1 k-points and 540 eV", "whole_molecule": {"held_by": "2 hydrogen bonds between its O and the face's H", "shortest_distances_Å": {"its O to the face's H": 1.9}, "bader_charge_of_the_bound_molecule_e": 0.0, "binding_energy_eV": {"r²SCAN+rVV10": -0.76, "rev-vdW-DF2": -0.64, "optB88-vdW": -0.95, "HSE06-D3(BJ)": -0.89, "ωB97M-V": -0.78, "spread": "0.31 eV (41%)"}, "vibrations": "calculated", "desorption": {"log10_prefactor_per_second_at_250_C": 17.6, "log10_rate_constant_per_second": {"r²SCAN+rVV10": [9.9, 11.4, 12.3], "rev-vdW-DF2": [11.3, 12.5, "at once"], "optB88-vdW": [7.5, 9.5, 10.8], "HSE06-D3(BJ)": [8.3, 10.1, 11.3], "ωB97M-V": [9.6, 11.1, 12.2], "spread": [3.8, 3.0, null]}}}, "fastest_reaction_by_r²SCAN+rVV10_at_250_C": {"equation": "Mo(CO)₆ → Mo(CO)₅* + CO", "sort": "loss of its CO to the gas", "lengths_at_its_top_Å": {"Mo–C, parting": 3.02, "Mo–O, forming": 2.88}, "reaction_energy_with_the_by_product_in_the_gas_eV": {"r²SCAN+rVV10": 0.25, "rev-vdW-DF2": 0.41, "optB88-vdW": 0.06, "HSE06-D3(BJ)": 0.16, "ωB97M-V": 0.05, "spread": "0.36 eV (144%)"}, "desorption_barrier_of_the_by_product_eV": {"r²SCAN+rVV10": 0.11, "rev-vdW-DF2": 0.09, "optB88-vdW": 0.14, "HSE06-D3(BJ)": 0.12, "ωB97M-V": 0.11, "spread": "0.05 eV (45%)"}, "vibrations": "calculated", "log10_prefactor_per_second_at_250_C": 13.3}}}, "inhibitor_on_the_clean_surfaces": {"Mo(110)": {"cell": "1.12 nm², 64 atoms before the gas, 3×3 k-points and 510 eV", "whole_molecule": {"held_by": "1 bond between its N and the face's Mo", "shortest_distances_Å": {"its N to the face's Mo": 2.45}, "its_most_stretched_bond": "Si–N, by 5%", "bader_charge_of_the_bound_molecule_e": -0.12, "binding_energy_eV": {"r²SCAN+rVV10": -1.33, "rev-vdW-DF2": -1.1, "optB88-vdW": -1.15, "spread": "0.23 eV (17%)"}, "vibrations": "calculated", "desorption": {"log10_prefactor_per_second_at_250_C": 18.6, "log10_rate_constant_per_second": {"r²SCAN+rVV10": [3.2, 6.1, 8.1], "rev-vdW-DF2": [5.9, 8.4, 10.0], "optB88-vdW": [5.3, 7.9, 9.6], "spread": [2.7, 2.3, 1.9]}}}, "fastest_reaction_by_r²SCAN+rVV10_at_250_C": {"equation": "SiMe₃(NMe₂) → C₅H₁₄NSi* + H*, by C–H scission", "doubts": ["Some of these results are doubtful; see the notes after them."], "sort": "scission of one of its C–H bonds", "lengths_at_its_top_Å": {"C–H, parting": 1.43}, "bader_charge_of_the_gas's_atoms_at_its_end_e": -1.11, "reaction_energy_eV": {"r²SCAN+rVV10": -2.35, "rev-vdW-DF2": -2.03, "optB88-vdW": -1.97, "spread": "0.38 eV (16%)"}, "vibrations": "calculated", "log10_prefactor_per_second_at_250_C": 12.0, "notes_on_the_results": {"doubts": ["Its reaction energy is that of a lower form of the product, to which no way was calculated."]}}, "other_reactions": [{"equation": "SiMe₃(NMe₂) → SiC₄H₁₂N* + CH₃*", "doubts": ["Some of these results are doubtful; see the notes after them."], "r²SCAN+rVV10": {"reaction_energy_eV": -2.36}, "notes_on_the_results": {"doubts": ["Its reaction energy is that of a lower form of the product, to which no way was calculated."]}}, {"equation": "SiMe₃(NMe₂) → SiMe₃* + NMe₂*", "doubts": ["Some of these results are doubtful; see the notes after them."], "r²SCAN+rVV10": {"reaction_energy_eV": -2.42}, "notes_on_the_results": {"doubts": ["No path was found.", "On its path the molecule comes near its periodic image, so the values include that contact."]}}]}, "SiO₂": {"cell": "1.45 nm², 101 atoms before the gas, 1×1 k-points and 540 eV", "whole_molecule": {"held_by": "1 hydrogen bond between its N and the face's H", "shortest_distances_Å": {"its N to the face's H": 1.61}, "its_most_stretched_bond": "Si–N, by 3%", "bader_charge_of_the_bound_molecule_e": 0.12, "binding_energy_eV": {"r²SCAN+rVV10": -1.08, "rev-vdW-DF2": -1.06, "optB88-vdW": -1.3, "HSE06-D3(BJ)": -1.18, "ωB97M-V": -1.06, "spread": "0.24 eV (22%)"}, "vibrations": "calculated", "desorption": {"log10_prefactor_per_second_at_250_C": 18.4, "log10_rate_constant_per_second": {"r²SCAN+rVV10": [6.5, 8.8, 10.3], "rev-vdW-DF2": [6.8, 9.0, 10.5], "optB88-vdW": [4.0, 6.7, 8.6], "HSE06-D3(BJ)": [5.4, 7.9, 9.6], "ωB97M-V": [6.9, 9.1, 10.6], "spread": [2.9, 2.4, 2.0]}}}, "fastest_reaction_by_r²SCAN+rVV10_at_250_C": {"equation": "O–H* + SiMe₃(NMe₂) → O–SiMe₃* + HNMe₂", "doubts": ["Some of these results are doubtful; see the notes after them."], "sort": "exchange of its NMe₂ with the face's O–H", "lengths_at_its_top_Å": {"O–H, parting": 2.16, "H–N, forming": 1.02, "Si–O, forming": 1.93}, "reaction_energy_with_the_by_product_in_the_gas_eV": {"r²SCAN+rVV10": -0.99, "rev-vdW-DF2": -0.92, "optB88-vdW": -1.02, "HSE06-D3(BJ)": -1.01, "ωB97M-V": -1.0, "spread": "0.10 eV (10%)"}, "desorption_barrier_of_the_by_product_eV": {"r²SCAN+rVV10": 0.51, "rev-vdW-DF2": 0.47, "optB88-vdW": 0.66, "HSE06-D3(BJ)": 0.54, "ωB97M-V": 0.54, "spread": "0.19 eV (37%)"}, "vibrations": "calculated", "log10_prefactor_per_second_at_250_C": 12.1, "notes_on_the_results": {"doubts": ["An approximate top stands in for its transition state, so its rate is rough.", "Its top is a saddle that a separate search of ours found, and wasn't converged again here."]}}}}, "inhibitor_layers": {"Mo(110)": {"form": "a layer of SiC₅H₁₄N from SiMe₃(NMe₂), held by C–Mo and N–Mo bonds (SiMe₃(NMe₂) → SiC₅H₁₄N* + ½ H₂)", "molecules_in_the_cell": 3, "molecules_per_nm2": 2.0, "height_Å": 5.5, "bonds_to_the_face": {"C–Mo": {"for_each_molecule": 2.3, "mean_Å": 2.36}, "N–Mo": {"for_each_molecule": 1.0, "mean_Å": 2.44}}, "share_of_the_face_hidden_from_above": 0.82, "widest_opening_from_above_Å": 1.9, "widest_opening_with_one_missing_Å": 7.2, "energy_of_adding_the_first_eV": {"r²SCAN+rVV10": -1.64, "rev-vdW-DF2": -1.46, "optB88-vdW": -1.42, "spread": "0.22 eV (13%)"}, "loss_by_heat": {"equation": "C₅H₁₄NSi* → CH₂* + C₄H₁₂NSi*", "doubts": ["Only the scission of one of each molecule's Si–C bonds was searched. Its other bonds may part far sooner.", "Some of these results are doubtful; see the notes after them."], "reaction_energy_eV": {"r²SCAN+rVV10": -0.34, "rev-vdW-DF2": -0.27, "optB88-vdW": -0.13, "spread": "0.21 eV (62%)"}, "vibrations": "calculated and estimated", "log10_rate_of_crossing_its_top_per_molecule_per_second": {"r²SCAN+rVV10": [9.5, 10.1, 10.5], "rev-vdW-DF2": [9.8, 10.3, 10.7], "optB88-vdW": [8.6, 9.4, 9.9], "spread": [1.2, 0.9, 0.8]}, "notes_on_the_results": {"doubts": ["By r²SCAN+rVV10 at 250 °C its product mostly falls back, so its rate of crossing is an upper limit on its decomposing by this path.", "In C₅H₁₄NSi* → CH₂* + C₄H₁₂NSi* nothing was followed to the gas. Its products lie where the path ended, which may be far above their lowest places. So the molecule may decompose nearly as fast as it crosses that top."]}}, "loss_by_H₂": {"equation": "C₅H₁₄NSi* + H₂ → SiMe₃(NMe₂) + H*", "doubts": ["Some of these results are doubtful; see the notes after them."], "reaction_energy_with_the_by_product_in_the_gas_eV": {"r²SCAN+rVV10": 0.46, "rev-vdW-DF2": 0.46, "optB88-vdW": 0.58, "spread": "0.12 eV (26%)"}, "vibrations": "calculated", "notes_on_the_results": {"doubts": ["Its path passes through a minimum at -1.47 eV in r²SCAN+rVV10, and its rate includes the wait there, with another state's vibrations standing in for that minimum's.", "This is of H₂'s binding. The bound molecule has a bond far longer than in the gas (H–H, by 25%), so it's only loosely called whole.", "The layer is crowded, in that its weakest molecule gains 0.4 eV less than a lone one in r²SCAN+rVV10. Any one molecule's loss can relieve that, so a fast loss may only thin the layer."]}}}, "SiO₂": {"form": "a layer of SiC₃H₉ from SiMe₃(NMe₂), held by Si–O bonds, in place of some of the face's H (SiMe₃(NMe₂) + H* → SiC₃H₉* + C₂H₇N)", "molecules_in_the_cell": 4, "molecules_per_nm2": 2.8, "height_Å": 3.1, "bonds_to_the_face": {"Si–O": {"for_each_molecule": 1.0, "mean_Å": 1.67}}, "share_of_the_face_hidden_from_above": 0.79, "widest_opening_from_above_Å": 3.2, "widest_opening_with_one_missing_Å": 5.1, "face's_protons_left_in_the_cell": {"O–H": 2}, "energy_of_adding_the_first_eV": {"r²SCAN+rVV10": -1.06, "rev-vdW-DF2": -0.97, "optB88-vdW": -1.11, "HSE06-D3(BJ)": -1.12, "ωB97M-V": -1.06, "spread": "0.15 eV (14%)"}, "loss_by_heat": {"equation": "C₃H₉OSi* + H* → C₃H₁₀OSi", "doubts": ["Some of these results are doubtful; see the notes after them."], "reaction_energy_with_the_by_product_in_the_gas_eV": {"r²SCAN+rVV10": 2.16, "rev-vdW-DF2": 1.95, "optB88-vdW": 2.21, "HSE06-D3(BJ)": 2.31, "ωB97M-V": 2.17, "spread": "0.36 eV (17%)"}, "vibrations": "calculated and estimated", "log10_rate_per_molecule_per_second": {"r²SCAN+rVV10": [-5.6, -1.4, 1.1], "rev-vdW-DF2": [-3.7, -0.4, 1.9], "optB88-vdW": [-6.0, -1.5, 1.2], "HSE06-D3(BJ)": [-7.2, -2.5, 0.2], "ωB97M-V": [-5.7, -1.7, 0.8], "spread": [3.5, 2.1, 1.7]}, "notes_on_the_results": {"doubts": ["Its top has no imaginary vibration among the atoms that were moved, so it's very flat, or needs more of the face to move.", "A path with a saddle 0.28 eV lower was passed over, for its poorer product or its other stages.", "The step C₃H₉OSi* + H* → C₃H₁₀OSi uses up a cell's 2 remaining acidic H, so by itself it can take at most 2 of its 4 molecules, and only thins the layer.", "The layer is crowded, in that its weakest molecule gains 0.4 eV less than a lone one in r²SCAN+rVV10. Any one molecule's loss can relieve that, so a fast loss may only thin the layer."]}}, "loss_by_H₂": {"equation": "C₃H₉Si* + H₂ → C₃H₁₀Si + H*", "doubts": ["Some of these results are doubtful; see the notes after them."], "reaction_energy_with_the_by_product_in_the_gas_eV": {"rev-vdW-DF2": 1.13, "optB88-vdW": 1.4, "HSE06-D3(BJ)": 1.21, "ωB97M-V": 1.29}, "vibrations": "calculated", "notes_on_the_results": {"doubts": ["The layer is crowded, in that its weakest molecule gains 0.4 eV less than a lone one in r²SCAN+rVV10. Any one molecule's loss can relieve that, so a fast loss may only thin the layer."]}}}}, "precursor_on_a_full_layer": {"Mo(110)": {"note": "These take the layer as given, though r²SCAN+rVV10 doesn't show it to stay at 150 or 250 or 350 °C.", "cell": "1.54 nm², with 151 atoms in the slab and its layer, 2×2 k-points and a cutoff of 540 eV", "not_searched": ["No attack on the inhibitor was searched, since none of the usual sorts suits it and this precursor."], "whole_molecule": {"held_by": "no bond or hydrogen bond, going by distances", "shortest_distances_Å": {"its O to an inhibitor's H": 2.43}, "height_of_its_Mo_above_the_undisturbed_layer's_highest_heavy_atom_Å": 2.4, "bader_charge_of_the_bound_molecule_e": -0.09, "binding_energy_eV": {"r²SCAN+rVV10": -0.33, "rev-vdW-DF2": -0.26, "optB88-vdW": -0.43, "spread": "0.17 eV (52%)"}, "vibrations": "estimated", "desorption": {"log10_rate_constant_per_second": {"r²SCAN+rVV10": ["at once", "at once", "at once"], "rev-vdW-DF2": ["at once", "at once", "at once"], "optB88-vdW": [12.6, "at once", "at once"]}}}, "notes_on_the_results": {"doubts": ["The whole precursor binds more strongly once it has entered between the inhibitors, which is listed as a reaction."]}}, "SiO₂": {"note": "These take the layer as given, though r²SCAN+rVV10 doesn't show it to stay at 350 °C.", "cell": "1.45 nm², with 149 atoms in the slab and its layer, 1×1 k-points and a cutoff of 540 eV", "not_searched": ["No attack on the inhibitor was searched, since none of the usual sorts suits it and this precursor."], "whole_molecule": {"held_by": "no bond or hydrogen bond, going by distances", "shortest_distances_Å": {"its O to an inhibitor's H": 2.59}, "height_of_its_Mo_above_the_undisturbed_layer's_highest_heavy_atom_Å": 1.8, "bader_charge_of_the_bound_molecule_e": -0.03, "binding_energy_eV": {"r²SCAN+rVV10": -0.55, "rev-vdW-DF2": -0.46, "optB88-vdW": -0.73, "HSE06-D3(BJ)": -0.62, "ωB97M-V": -0.6, "spread": "0.27 eV (49%)"}, "vibrations": "estimated", "desorption": {"log10_prefactor_per_second_at_250_C": 16.4, "log10_rate_constant_per_second": {"r²SCAN+rVV10": [11.2, 12.3, 12.9], "rev-vdW-DF2": [12.3, "at once", "at once"], "optB88-vdW": [9.0, 10.5, 11.4], "HSE06-D3(BJ)": [10.4, 11.5, 12.3], "ωB97M-V": [10.6, 11.8, 12.5], "spread": [3.3, null, null]}}}, "fastest_reaction_by_r²SCAN+rVV10_at_250_C": {"equation": "Mo(CO)₆ → Mo(CO)₅* + CO", "doubts": ["Its by-product was started where a simple model of dispersion holds it well, so it may bind more strongly elsewhere on the surface."], "sort": "loss of its CO to the gas", "lengths_at_its_top_Å": {"Mo–C, parting": 3.36, "Mo–O, forming": 3.71}, "reaction_energy_with_the_by_product_in_the_gas_eV": {"r²SCAN+rVV10": 1.04, "rev-vdW-DF2": 1.35, "optB88-vdW": 0.91, "HSE06-D3(BJ)": 1.09, "ωB97M-V": 0.73, "spread": "0.62 eV (60%)"}, "desorption_barrier_of_the_by_product_eV": {"r²SCAN+rVV10": 0.11, "rev-vdW-DF2": 0.1, "optB88-vdW": 0.15, "HSE06-D3(BJ)": 0.12, "ωB97M-V": 0.11, "spread": "0.05 eV (45%)"}, "vibrations": "estimated", "log10_prefactor_per_second_at_250_C": 12.2}}}, "precursor_on_a_layer_with_one_molecule_missing": {"Mo(110)": {"note": "These take the layer as given, though r²SCAN+rVV10 doesn't show it to stay at 150 or 250 or 350 °C.", "cell": "1.54 nm², with 130 atoms in the slab and its layer, 2×2 k-points and a cutoff of 540 eV", "doubts": ["Some of these results are doubtful; see the notes after them."], "not_searched": ["No further reaction was searched, since in the learned potential the precursor reacts freely with the face itself."], "whole_molecule": {"held_by": "bonding of its C to the face's Mo, bonding of its Mo to the face's Mo and bonding of its O to the face's Mo", "shortest_distances_Å": {"its C to the face's Mo": 2.13}, "height_of_its_Mo_above_the_undisturbed_layer's_highest_heavy_atom_Å": -2.3, "bader_charge_of_the_bound_molecule_e": -3.63, "binding_energy_eV": {"r²SCAN+rVV10": -5.73, "rev-vdW-DF2": -5.24, "optB88-vdW": -5.03, "spread": "0.70 eV (12%)"}, "vibrations": "estimated", "desorption": {"log10_prefactor_per_second_at_250_C": 19.6, "log10_rate_constant_per_second": {"r²SCAN+rVV10": [-48.2, -35.2, -26.4], "rev-vdW-DF2": [-42.3, -30.4, -22.4], "optB88-vdW": [-39.8, -28.4, -20.7], "spread": [8.4, 6.8, 5.7]}}}, "notes_on_the_results": {"doubts": ["It counts as whole here, but has taken so much charge from the surface that it has all but reacted."]}}, "SiO₂": {"note": "These take the layer as given, though r²SCAN+rVV10 doesn't show it to stay at 350 °C.", "cell": "1.45 nm², with 137 atoms in the slab and its layer, 1×1 k-points and a cutoff of 540 eV", "not_searched": ["No attack on the inhibitor was searched, since none of the usual sorts suits it and this precursor."], "whole_molecule": {"held_by": "no bond or hydrogen bond, going by distances", "shortest_distances_Å": {"its C to an inhibitor's H": 2.68}, "height_of_its_Mo_above_the_undisturbed_layer's_highest_heavy_atom_Å": 1.0, "bader_charge_of_the_bound_molecule_e": -0.03, "binding_energy_eV": {"r²SCAN+rVV10": -0.6, "rev-vdW-DF2": -0.5, "optB88-vdW": -0.8, "HSE06-D3(BJ)": -0.69, "ωB97M-V": -0.66, "spread": "0.30 eV (50%)"}, "vibrations": "estimated", "desorption": {"log10_prefactor_per_second_at_250_C": 16.4, "log10_rate_constant_per_second": {"r²SCAN+rVV10": [10.6, 11.7, 12.4], "rev-vdW-DF2": [11.8, 12.7, "at once"], "optB88-vdW": [8.2, 9.8, 10.8], "HSE06-D3(BJ)": [9.5, 10.9, 11.8], "ωB97M-V": [9.9, 11.1, 12.0], "spread": [3.6, 2.9, null]}}}, "fastest_reaction_by_r²SCAN+rVV10_at_250_C": {"equation": "Mo(CO)₆ → Mo(CO)₅* + CO", "sort": "loss of its CO to the gas", "lengths_at_its_top_Å": {"Mo–C, parting": 3.15, "Mo–O, forming": 3.05}, "reaction_energy_with_the_by_product_in_the_gas_eV": {"r²SCAN+rVV10": 0.72, "rev-vdW-DF2": 0.86, "optB88-vdW": 0.54, "HSE06-D3(BJ)": 0.67, "ωB97M-V": 0.5, "spread": "0.36 eV (50%)"}, "desorption_barrier_of_the_by_product_eV": {"r²SCAN+rVV10": 0.18, "rev-vdW-DF2": 0.15, "optB88-vdW": 0.24, "HSE06-D3(BJ)": 0.19, "ωB97M-V": 0.2, "spread": "0.09 eV (50%)"}, "vibrations": "calculated and estimated", "log10_prefactor_per_second_at_250_C": 12.8}}}, "comparison": {"about": "These are calculated steps on ideal slabs, and no forecast of whether or where a film grows, even where the methods agree. A rule that we built on such steps called 22 of 50 published cases of selective deposition rightly (44%), where always saying “no selectivity” gets 25. What follows comes from the same states as the rates above. The precursor's uptake is how often an empty site gains it for at least a second. Where the bound molecule stays that long, every collision is assumed to count, less any that a calculated saddle before that state turns back. Otherwise it's the collisions times the chance of its likeliest reaction that leaves its central atom there. It has a range where a product can fall back or carry that atom off, or where the whole molecule, if it ignored its neighbours, would fill most sites but leaves within a second, as the further step that uses that state up takes a second or no time. Where r²SCAN+rVV10 has a by-product leave within that second, its calculated exit is the further step, and gives no range. By our own criterion the inhibitor stays where a lone molecule takes the layer's form within 100 s at 100 Pa, and then can't return to the gas within a second. A form that loses an H to a metal, or an acidic one to a bare metallic nitride's N or a metal's adsorbed O (whose hop to the metal is assumed), stays instead unless it's over 0.2 eV uphill in free energy, with that H adsorbed or gone as H₂ at 0.1 Pa, and always where we lack the H's energy. The layer is then taken to be complete, unless heat removes one of its molecules, or takes one over the top of a scission on a metal (other than a β hydrogen's), within a second, which may only thin it, and the precursor then has no rate. Nor has it where a form that wouldn't last crosses such a top, or loses one of two fragments other than H, sooner than it returns to the gas. Otherwise, where no form stays the surface is taken to be clean, though a few molecules may still break there, and where only another form does, whose layer wasn't calculated, the precursor has no rate. A layer is full by our own cut-off on what a further molecule gains, and a missing molecule's site is as it was before the inhibitor came. Further bonds, cross-links and reactions of a molecule's leftover ligands are left out, and only a few sorts of loss were searched. A form that has given off a by-product is assumed not to return, though on a hydroxylated oxide it might, by taking a neighbouring OH's proton.", "the_inhibitor's_fate": {"Mo(110)": {"note": "These leave out a possible way of decomposing, which wasn't searched.", "r²SCAN+rVV10": ["thins or decomposes", "thins or decomposes", "thins or decomposes"], "rev-vdW-DF2": ["thins or decomposes", "thins or decomposes", "thins or decomposes"], "optB88-vdW": ["thins or decomposes", "thins or decomposes", "thins or decomposes"]}, "SiO₂": {"r²SCAN+rVV10": ["stays", "stays", "is thinned by heat"], "rev-vdW-DF2": ["stays", "stays", "is thinned by heat"], "optB88-vdW": ["stays", "stays", "is thinned by heat"], "HSE06-D3(BJ)": ["stays", "stays", "is thinned by heat"], "ωB97M-V": ["stays", "stays", "is thinned by heat"]}}, "log10_of_the_precursor's_uptake_on_Mo(110)_over_that_on_SiO₂": {"without the inhibitor": {"r²SCAN+rVV10": [9.9, 8.8, 8.1], "rev-vdW-DF2": [11.6, 10.3, 9.3], "optB88-vdW": [7.1, 6.6, 6.2], "spread": [4.5, 3.7, 3.1]}}, "at_250_C": {"without the inhibitor": "By r²SCAN+rVV10, on Mo(110) the precursor binds by 5.4 eV and stays, and is assumed to be taken up at every collision, which is an upper limit, as any barrier on its way in is left out. On Mo(110) its bound state already has a bond far longer than in the gas, and so is partly reacted. On SiO₂ the precursor is taken up by reacting (Mo(CO)₆ → Mo(CO)₅* + CO), at about 10^-5 s⁻¹. Its calculated uptake is at least tenfold faster on Mo(110) by all 3 methods."}}}